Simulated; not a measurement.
{"formula": "BaAg(CO3)2", "space_group": "C2/c", "property": "lattice thermal conductivity", "of": {"temperature_K": 600}, "method": {"name": "the phonons' Boltzmann equation with three-phonon, four-phonon and isotope scattering but none by spins, and wave-like tunnelling between branches, on forces from r²SCAN", "program": "The DFT code, phono3py 4.13 and FourPhonon 1.3, with our own scripts for the force constants", "known_error": "In our tests near 300 K, some in PBEsol, crystals that were too anharmonic for this method or had imaginary modes came out at 0.3 to 4 times the measured value."}, "notes": ["The crystal is taken as perfectly ordered, and any mixing of its elements on one kind of site, as in a solid solution, would usually lower the conductivity, and greatly if their masses differ widely.", "The forces are those of the antiferromagnetic state that was calculated, at 0 K. Heat that the spins carry is left out, and so is their scattering of phonons. That scattering would lower the lattice's part, above all where the spins are disordered. In our test at 300 K, MnF₂, MnO and MnTe, and NiO and Fe₂O₃ with a U, came out at 0.7 to 1.4 times their measured conductivities, but Cr₂O₃ at 3.4 times.", "An element's sites are numbered in the order in which the structure lists them.", "Wavevectors q are in the reciprocal axes of the conventional cell.", "The remaining notes are on the crystal's structure and ground state.", "r²SCAN can choose the wrong magnetic order, or give one to a crystal that really has none."], "caution": "Some of these results are doubtful; see the notes after them.", "structure": {"cell": {"a": 8.801, "b": 9.306, "c": 6.507, "beta": 104}, "sites": [["Ag", "4e", 0, 0.1065, 0.25], ["Ba", "4e", 0, 0.6662, 0.25], ["C", "8f", 0.2224, 0.3682, 0.3239], ["O", "8f", 0.1383, 0.5775, -0.0655], ["O", "8f", 0.1383, 0.0863, 0.6731], ["O", "8f", 0.1776, 0.2566, 0.201]], "relaxed_in": "r²SCAN", "starting_structure": "a calculated one from the Alexandria database"}, "values": {"conductivity_W_per_m_K": null}, "ground_state": {"method": "r²SCAN", "program": "dft", "energy_above_hull_meV_per_atom": 34, "magnetic_order": "antiferromagnetic"}, "notes_on_the_results": {"notes": ["The conductivity isn't settled, since the calculation gives its phonons a mean width of 22.8% of their frequencies, counting none as over 100%, which is too wide for the method, whose limit is 8%. That width may be the method's error, since the crystal has stiff bonds, with phonons up to 1534 cm⁻¹, and where such bonds swing, as in a molecular ion, this method can overstate four-phonon scattering. Without four-phonon scattering, whose calculated rates are unsure once they are so high, the mean width would be 7.1%. The fitted force constants give no imaginary phonon.", "The solution itself came to 0.66 W/(m K), as a mean over directions. That and the figures below may be far off, and count as no values. In our tests, crystals that were too anharmonic mostly came out at 0.4 to 0.9 times their measured conductivities, but CuI at 4 times. The force constants were fitted to the forces in 36 randomly displaced supercells, without the long-range forces of Born charges, which couldn't be calculated.", "By direction, the solution came to 0.85 W/(m K) along a, 0.67 along b and 0.50 along c, and its principal values are 0.43, 0.67 and 0.86. The lowest lies 11° from the normal to a and b.", "The heat capacity is 2.71 MJ/(m³ K). In displacements as large as classical thermal motion's, the cubic forces are 20% of the harmonic ones. The strongest bonds set that figure, which says little of a loosely held atom. Over all the modes, most of which carry little heat, the phonons' widths are on average 22.8% of their frequencies, and would be 7.1% without four-phonon scattering. Four-phonon collisions make 49% of the scattering of those that carry the heat.", "Half of the heat is carried by phonons below 41 cm⁻¹, and nine tenths below 267, in a spectrum that reaches 1534 and whose widest gap runs from 305 to 656. Half is carried by free paths of over 1.9 nm, in modes that hold 0.79% of the heat capacity. Half is carried by phonons that are faster than 1.9 km/s, and half by those that live longer than 1.2 ps. These medians follow whichever modes still carry the heat, so more scattering can raise them. Those figures are of the mean over directions. In the worst one, half of the heat is carried by modes that hold 0.23% of the heat capacity, and the carriers' velocities have a median component that way of 1.3 km/s, and their lifetimes a median of 1.5 ps. In the best, those are 0.73%, 1.4 km/s and 0.85 ps.", "By frequency, in steps of 50 cm⁻¹ from zero, the shares of the heat are 61, 18, 5, 2, 3 and 7%, with 5% above 300. By branch, counted from the lowest at each wavevector, the first 6 carry 26, 25, 17, 3, 2 and 2%, and the other 54 together 27%.", "These are the 8 modes with the largest shares of the heat on this mesh of 350 wavevectors, each with its number of equivalent wavevectors, its frequency, speed and lifetime, and their joint share: branch 3 at q = (0, 1/5, 0), ×2, 33 cm⁻¹, 4.4 km/s, 3.0 ps, 4.5%; branch 3 at q = (0, 0, 1/7), ×2, 26 cm⁻¹, 3.4 km/s, 4.0 ps, 3.6%; branch 1 at q = (0, 0, 1/7), ×2, 14 cm⁻¹, 1.9 km/s, 12 ps, 3.4%; branch 2 at q = (1/5, 1/5, 0), ×4, 25 cm⁻¹, 2.4 km/s, 3.2 ps, 2.5%; branch 3 at q = (0, 1/5, 1/7), ×4, 41 cm⁻¹, 3.8 km/s, 1.3 ps, 2.4%; branch 2 at q = (1/5, 0, 0), ×2, 21 cm⁻¹, 2.7 km/s, 4.0 ps, 2.3%; branch 1 at q = (1/5, 1/5, −1/7), ×4, 24 cm⁻¹, 1.9 km/s, 4.4 ps, 2.2%; branch 2 at q = (0, 0, 1/7), ×2, 15 cm⁻¹, 2.5 km/s, 4.4 ps, 2.1%. The modes nearest Γ also stand for the longer waves that the mesh misses, so their shares, and those of the lowest frequencies, depend on the mesh. The four-phonon rates are sampled at random, so the lifetime and share of a mode that is scattered mostly that way can be far off.", "It would be 47% higher without four-phonon scattering, the same with one isotope of each element, and the same by relaxation times, which treat every collision as resisting the flow. Tunnelling between modes gives 68% of it, or 0.45 W/(m K), which is left out of the shares of the heat above. Our own correction for the longest sound waves, which phono3py's mesh samples poorly, gives 5% of the conductivity. In grains of 100 nm, whose walls scatter every phonon, it is 0.64 W/(m K), or 97% as much. That includes 0.45 W/(m K) of tunnelling, which was calculated again with the walls' scattering added to the modes' widths. Of the heat in those grains, tunnelling aside, half is carried below 41 cm⁻¹ and nine tenths below 271, and the lowest three branches carry 65%. With tunnelling, the conductivity within such a grain is 0.84 W/(m K) along a, 0.66 along b and 0.49 along c. Tunnelling isn't calculated again for the mean values without four-phonon scattering and with one isotope of each element, but is held at 0.45 W/(m K).", "By the fitted force constants, the lowest optical mode at Γ is 54 cm⁻¹, moving the atoms mostly along c, with 54% of its kinetic energy on Ag, 27% on O (19% on O2) and 18% on Ba; and the lowest mode of the waves that double the cell, at q = (1/2, 1/2, 0), is 38 cm⁻¹, moving the atoms mostly along c, with 71% of its kinetic energy on Ba and 19% on O. Under 40 cm⁻¹ the fit can be off by tens of cm⁻¹, and can hide a weak instability. A mode can be low because its atoms are heavy, so these shares needn't show which atom is held most loosely.", "At 600 K its phonons are strongly damped. Heat then also shifts their frequencies, which is left out, and can change the value by a third or more. The widths and the four-phonon share may be too high, and the conductivity too low, since the crystal has stiff bonds, with phonons up to 1534 cm⁻¹, and where such bonds swing, as in a molecular ion, this method can overstate four-phonon scattering.", "A separate calculation of its harmonic spectrum, by frozen waves, found no imaginary mode at its own wavevectors.", "The remaining notes are on the crystal's structure and ground state.", "The crystal's relaxation moved far from the starting structure.", "Without a U, the gap in r²SCAN of a compound with moments on an open d shell can be several times too narrow."]}, "run_times": {"this_property": ["Drawing of randomly displaced supercells: 4 s on 4 vCPUs (Intel Xeon).", "r²SCAN single point, 40 runs (spin-polarised): from 42 s (160 atoms, 3 k-points) to 3.5 min (200 atoms, 9 k-points) on 16 vCPUs (AMD EPYC), summing to 48 min.", "PBEsol+U single point, 2 runs (40 atoms, 20 k-points, spin-polarised): 29 to 35 s each on 4 vCPUs (AMD EPYC).", "PBEsol+U single point, 2 runs: 17 s (20 atoms, 392 k-points) and 41 s (40 atoms, 192 k-points) on 16 vCPUs (AMD EPYC).", "PBEsol+U search for the lowest filling of the orbitals (40 atoms, 6 k-points, spin-polarised, light settings): 25 s on 4 vCPUs (AMD EPYC).", "PBEsol+U relaxation, 3 runs (40 atoms): from 28 s (80 k-points, 2 steps) to 72 s (40 k-points, spin-polarised, 14 steps) on 16 vCPUs (AMD EPYC), summing to 2.6 min.", "PBEsol+U single point with band energies, 3 runs (20 atoms, 392 k-points): from 15 s (bands at 26 k-points) to 23 s (bands at 266 k-points) on 16 vCPUs (AMD EPYC), summing to 54 s.", "phono3py and FourPhonon, phonon Boltzmann transport with three-phonon scattering and randomly sampled four-phonon processes, after a fit of force constants to given forces (20 atoms, 350 three-phonon q-points): 6.7 min on 16 vCPUs (AMD EPYC).", "Together these used 16 vCPU-hours."]}}